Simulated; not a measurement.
{"formula": "RbLiPuBr5", "space_group": "C2/c", "property": "magnetic ground state among collinear orders", "method": {"name": "r²SCAN+rVV10", "program": "dft", "known_error": "On compounds of Ce, Yb and the actinides in our tests, it told rightly whether a magnet has a net moment or is an antiferromagnet in 29 of 41, and gave moments to 30 of 43 that have no magnetic order."}, "notes": ["The moments are spins alone, and a site's is that within a sphere whose radius is about 0.4 of its atom's shortest bond.", "The values with spin–orbit coupling rest on a further run, with no atom moved and the spins started along c. All the others leave it out. A small change in an actinide's spin doesn't show that the coupling matters little.", "A partly filled 5f shell has several states in r²SCAN, and a calculation can end in one that is up to 0.1 eV per atom above the lowest, with another gap and another ranking of the magnetic orders.", "The moments on plutonium are the spins alone, without the orbital moment, which opposes the spin and is usually as large or larger. The real moments on plutonium, and their order, may be quite different, or they may vanish. With five 5f electrons plutonium's real moment is about 1 μB at most, and with six it is zero, so a larger spin here doesn't mean a larger real moment.", "r²SCAN puts the filled 5f levels of plutonium too high and the empty ones too low, so the real gap may be much wider than r²SCAN's, as it was by 1.5 to 2 eV in our tests of three dioxides.", "With spin–orbit coupling a gap in r²SCAN+rVV10 is usually too narrow, so it needn't be nearer the real one than the gap without."], "caution": "Some of these results are doubtful; see the notes after them.", "values": {"magnetic_order": "ferromagnetic", "kind_of_order_is_decided_in_this_method": false, "net_moment_μB_per_formula_unit": 5.0, "magnetisation_T": 0.21, "site_moments_μB": {"Pu": 4.8}, "with_spin_orbit": {"sizes_of_spin_moments_μB": {"Pu": 4.65}, "net_spin_moment_μB_per_formula_unit": 4.86}, "without_it_on_the_same_k_points": {"sizes_of_spin_moments_μB": {"Pu": 4.8}, "net_spin_moment_μB_per_formula_unit": 5.0}, "list_of_orders": [{"order": "spins opposed in none of the Pu–Pu pairs at 5.18 Å and half at 7.81 Å", "energy_meV_per_magnetic_atom": -0.2}, {"order": "parallel spins", "energy_meV_per_magnetic_atom": 0}, {"order": "spins opposed in none of the Pu–Pu pairs at 5.18 Å and all at 7.81 Å", "energy_meV_per_magnetic_atom": 0.3}, {"order": "spins opposed in half of the Pu–Pu pairs at 5.18 Å and none at 7.81 Å", "energy_meV_per_magnetic_atom": 1.6}, {"order": "spins opposed in all of the Pu–Pu pairs at 5.18 Å and none at 7.81 Å", "energy_meV_per_magnetic_atom": 5.6}]}, "structure": {"cell": {"a": 9.132, "b": 12.675, "c": 10.365, "beta": 110.81}, "sites": [["Rb", "4e", 0, 0.3627, 0.25], ["Li", "4e", 0, 0.6886, 0.25], ["Pu", "4a", 0, 0, 0], ["Br", "4e", 0, 0.0973, 0.25], ["Br", "8f", 0.1197, 0.2014, 0.6139], ["Br", "8f", 0.1866, 0.426, 0.9458]], "relaxed_in": "r²SCAN+rVV10", "starting_structure": "a calculated one from the Alexandria database"}, "ground_state": {"method": "r²SCAN+rVV10", "program": "dft", "energy_above_hull_meV_per_atom": 57}, "notes_on_the_results": {"notes": ["By their coarse meshes of k-points, the list's energies can be several meV off.", "The magnetic order is undecided, since the lowest states are too close to rank with confidence. One of them has opposed spins and no net moment, and the values are for another.", "This is the lowest state found from seven collinear starts. The list's distances and energies, per Pu, are from rougher runs with fewer k-points, on the structure relaxed from parallel spins. With the full k-points, and relaxed only where that promised a gain, the best other state lies 0.1 meV per Pu higher. The list leaves out further states, from +1.8 up.", "A run with spin–orbit coupling can settle in several states, so it was started both afresh and from the saved density of a run without the coupling. The start from the density gives the values with the coupling, since it ended 8 meV per Pu atom below the fresh start, which had a gap of 0.75 eV. These starts can't rule out a still lower state. Each run that read the density was on the DFT code, and its time includes a repeat of the run that saved it."]}}